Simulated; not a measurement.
{"formula": "Ba3Ga2Sb4", "space_group": "C2/m", "property": "Seebeck coefficient against doping and temperature", "of": {"carriers": "electrons"}, "method": {"name": "Boltzmann equation at a constant relaxation time, on r²SCAN's bands with spin–orbit coupling and without rVV10", "program": "The DFT code and BoltzTraP2 26.3.1", "known_error": "In our tests on six undoped semimetals at 300 K, it had the wrong sign in four, and missed the measured coefficients by 9 to 177 μV/K. In later tests with the DFT code on ScAs and WSi₂, whose bands overlap by over 1 eV, it had the right signs, and missed their small coefficients by up to 7 μV/K. Our only test on a doped crystal whose bands overlap by over 0.1 eV in r²SCAN was Cu₃SbSe₄, which is really a semiconductor, and there it missed measured coefficients by up to 340 μV/K. Our checks add no k-points between the lines that a note describes, so a value can occasionally be off by several times what they show, above all where many bands cross near an edge, as in a supercell."}, "notes": ["Each mass is that of one parabolic band with as many electrons and the same conductivity or Seebeck coefficient. Those are of the electrons alone, and count the undoped crystal's own among them.", "The values without an axis are for grains of all orientations side by side. In so low a symmetry the axes are the conductivity's principal ones, which are found anew at each doping and temperature.", "While one sign of carrier conducts, the coefficient depends on how the relaxation time changes with energy, and not on its length. The second set of values has scattering in proportion to the density of states, which in doped crystals missed measurements by more, nearly always falling short, and sometimes had the wrong sign. Among undoped semimetals it had the measured sign in CoSi, NbP, NbAs, TaAs and ScAs, but on r²SCAN's bands not in Fe₂VAl.", "Doping only moves the Fermi level in the static crystal's bands, which is crude at 10²¹ per cm³. Phonon drag and polarons are left out, and whether the crystal can be so doped or so heated isn't calculated."], "caution": "Some of these results are doubtful; see the notes after them.", "structure": {"cell": {"a": 17.307, "b": 4.67, "c": 8.13, "beta": 109.77}, "sites": [["Ba", "2a", 0, 0, 0], ["Ba", "4i", 0.1347, 0, 0.5574], ["Ga", "4i", 0.333, 0, 0.0226], ["Sb", "4i", 0.2137, 0, 0.1832], ["Sb", "4i", 0.4773, 0, 0.2921]], "relaxed_in": "r²SCAN+rVV10", "starting_structure": "a calculated one from the Open Quantum Materials Database"}, "values": {"net_doping_per_cm3": [1e+18, 1e+19, 1e+20, 1e+21], "seebeck_coefficient_microvolt_per_K": {"300 K": [-7, -7, -11, -12], "600 K": [0, -1, -7, -21], "900 K": [2, 1, -4, -25]}, "seebeck_coefficient_with_scattering_by_density_of_states_microvolt_per_K": {"300 K": [-11, -11, -16, -15], "600 K": [-36, -36, -36, -32], "900 K": [-52, -51, -51, -40]}, "seebeck_coefficient_by_axis_microvolt_per_K": {"best conducting": {"300 K": [-22, -22, -27, -17], "600 K": [-23, -24, -31, -30], "900 K": [-28, -29, -34, -38]}, "second": {"300 K": [18, 18, 17, -7], "600 K": [42, 42, 38, -5], "900 K": [57, 57, 53, -1]}, "third": {"300 K": [-4, -4, -3, 33], "600 K": [8, 8, 8, 48], "900 K": [23, 23, 23, 52]}}, "conductivity_over_relaxation_time_1e18_per_ohm_m_s": {"300 K": [26, 26, 27, 43], "600 K": [29, 29, 29, 42], "900 K": [32, 32, 32, 42]}, "conductivity_over_relaxation_time_by_axis_1e18_per_ohm_m_s": {"best conducting": {"300 K": [42, 42, 46, 99], "600 K": [49, 49, 51, 99], "900 K": [57, 58, 59, 98]}, "second": {"300 K": [24, 23, 22, 19], "600 K": [25, 24, 23, 19], "900 K": [26, 26, 25, 20]}, "third": {"300 K": [14, 14, 14, 9.6], "600 K": [14, 14, 14, 9.3], "900 K": [14, 14, 14, 9.3]}}, "undoped_seebeck_coefficient_microvolt_per_K": {"300 K": -7, "600 K": 0, "900 K": 2}, "undoped_seebeck_coefficient_with_scattering_by_density_of_states_microvolt_per_K": {"300 K": -11, "600 K": -36, "900 K": -52}, "undoped_seebeck_coefficient_by_axis_microvolt_per_K": {"best conducting": {"300 K": -22, "600 K": -23, "900 K": -28}, "second": {"300 K": 18, "600 K": 42, "900 K": 57}, "third": {"300 K": -4, "600 K": 8, "900 K": 23}}, "undoped_conductivity_over_relaxation_time_1e18_per_ohm_m_s": {"300 K": 26, "600 K": 29, "900 K": 32}, "undoped_conductivity_over_relaxation_time_by_axis_1e18_per_ohm_m_s": {"best conducting": {"300 K": 42, "600 K": 49, "900 K": 57}, "second": {"300 K": 24, "600 K": 25, "900 K": 26}, "third": {"300 K": 14, "600 K": 14, "900 K": 14}}, "undoped_carriers_of_each_sign_per_cm3": {"300 K": 1.8e+20, "600 K": 2.4e+20, "900 K": 3.2e+20}, "fermi_level_above_the_conduction_band_bottom_eV": {"300 K": [0.21, 0.21, 0.23, 0.48], "600 K": [0.22, 0.22, 0.24, 0.48], "900 K": [0.23, 0.24, 0.25, 0.48]}, "conductivity_mass_in_electron_masses": {"300 K": [0.42, 0.43, 0.45, 0.67], "600 K": [0.47, 0.48, 0.49, 0.69], "900 K": [0.53, 0.53, 0.54, 0.71]}, "seebeck_mass_in_electron_masses": {"300 K": [0.77, 0.77, 0.79, 0.45], "600 K": [0.72, 0.72, 0.72, 0.46], "900 K": [0.67, 0.67, 0.66, 0.45]}, "highest_power_factor_over_relaxation_time_1e10_W_per_m_K2_s": {"300 K": 0.66, "600 K": 2.0, "900 K": 2.8}, "doping_at_that_power_factor_per_cm3": {"300 K": 9e+20, "600 K": 8e+20, "900 K": 9e+20}, "seebeck_coefficient_at_that_power_factor_microvolt_per_K": {"300 K": -13, "600 K": -23, "900 K": -26}, "overlap_of_these_bands_eV": 0.45}, "ground_state": {"method": "r²SCAN+rVV10", "program": "dft", "energy_above_hull_meV_per_atom": 51, "magnetic_order": "none"}, "notes_on_the_results": {"notes": ["The undoped crystal's own electrons and holes change the coefficient by 10 μV/K or more up to 10²⁰ per cm³ at 300 K, up to 10²⁰ at 600 K and up to 10²¹ at 900 K, and the second set's often at heavier doping and lower temperature too. Those values, of which some even have their sign reversed, hang on the overlap, and on giving electrons and holes the same relaxation time. r²SCAN can close a real gap. HSE06 gives these bands no gap.", "The bands have an overlap of 0.45 eV, against an overlap of 0.51 eV without spin–orbit coupling. A narrow gap or an overlap can change much with the method, and these results with it.", "Within 0.3 eV of their bottom, the conduction bands have minima at a point near k = (0.38, 0, 0.27) (2 valleys). Here k is in the reciprocal axes of the conventional cell. Valleys with a barrier of under 15 meV between them count as one. Where two bands cross, the interpolation can make the crossing look like a valley.", "The sums count the calculated bands' states within 1.2 eV of the band edges, with BoltzTraP2's limit on the Fermi function's argument (fd._FD_XMAX) set to 60. For the second set, our script finds the mean squared velocity at each energy in bins of 0.005 meV, on up to eight randomly shifted k-meshes.", "BoltzTraP2 interpolated the bands from 3,254 k-points that symmetry leaves distinct, and misses further points near the edges by about 1 meV. The crystal's lattice planes lie up to 8.1 Å apart, so each k-point near a band edge was put on a line of 12 across the zone, at right angles to those planes. As a check, the sums were repeated with lines of half as many, and with a Fourier series that is smoother from one line to the next, and on a coarser mesh of the interpolated bands, each time with other random shifts. That changes the given tables of Seebeck coefficients and conductivities by 2% or less, with a coefficient's size taken as at least 86 μV/K and at most 500.", "If the real crystal has a gap, even HSE06 may leave it too narrow or closed, since the structure was relaxed without one, which can move the bonds that set it.", "The undoped values hang on the overlap, and the coefficient above all on the assumption that electrons and holes have the same relaxation time. At 900 K the two sets disagree even in its sign, so the bands alone don't settle it.", "The highest power factor is sought among the dopings of 10¹⁷ to 10²¹ per cm³ that give the coefficient the carriers' own sign, and leave the Fermi level within 0.5 eV of the overlap. At 300, 600 and 900 K its coefficient is under 100 μV/K in size, so the carriers' own conduction of heat would leave a poor thermoelectric."]}, "run_times": {"this_property": ["r²SCAN single point (9 atoms, 36 k-points): 15 s on 4 vCPUs (Intel Xeon).", "r²SCAN single point (9 atoms, 324 k-points): 7 s on 16 vCPUs (AMD EPYC).", "r²SCAN single point with band energies, 3 runs (9 atoms, 160 k-points): from 12 s (bands at 25 k-points) to 19 s (bands at 204 k-points) on 16 vCPUs (Intel Xeon), summing to 44 s.", "r²SCAN+SOC single point with band energies, 4 runs (9 atoms, 160 k-points): from 21 s (bands at 40 k-points) to 56 s (bands at 258 k-points) on 16 vCPUs (AMD EPYC), summing to 3.1 min.", "r²SCAN+SOC single point with band energies, 11 runs (9 atoms, 160 k-points): from 2.2 min to 5.8 min (both of those: bands at 228 k-points) on 16 vCPUs (Intel Xeon), summing to 38 min.", "BoltzTraP2, band interpolation and Boltzmann transport, 3 runs (9 atoms, 9 bands): from 1.9 min (2,449 irreducible k-points) to 3.3 min (3,254 irreducible k-points) on 16 vCPUs (AMD EPYC), summing to 8.4 min.", "BoltzTraP2, band interpolation and Boltzmann transport (9 atoms, 9 bands, 3,254 irreducible k-points): 75 s on 4 vCPUs (Intel Xeon).", "BoltzTraP2, band interpolation and search for valleys (9 atoms, 9 bands, 754 irreducible k-points): 19 s on 4 vCPUs (Intel Xeon).", "Together these used 13 vCPU-hours."]}}